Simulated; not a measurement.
{"formula": "Cs4La3AcTe8", "space_group": "R-3m", "property": "electric field gradients and quadrupole couplings", "method": {"name": "r²SCAN+rVV10", "program": "dft", "known_error": "In our tests on 74 crystals, 83 quadrupole couplings of various elements lay typically 10% from the measured ones, and within 25% four times in five, though small ones can be far off."}, "notes": ["The gradients are for atoms at rest. Vzz is the tensor's principal value of largest size. A coupling is the size of eQVzz/h, for the isotope's tabulated quadrupole moment Q (Stone, IAEA, INDC(NDS)-0833, 2021). A site's number counts its element's sites in the structure's order.", "Spin–orbit coupling is left out, which can move the gradients at and beside Te. In our tests it moved some heavy elements' by next to nothing, and Bi's in Bi₂Se₃ by over half.", "We haven't compared a gradient at Ac with measurement, so the known error doesn't cover it.", "The remaining notes are on the crystal's structure and ground state.", "The gap in r²SCAN+rVV10 is typically 20 to 30% too narrow, by our tests.", "With spin–orbit coupling a gap in r²SCAN+rVV10 is usually too narrow, so it needn't be nearer the real one than the gap without."], "values": {"sites": {"Cs1": {"Vzz_1e21_V_per_m2": -8.07, "asymmetry": 0.0, "isotope": "133Cs", "quadrupole_coupling_size_MHz": 0.669, "highest_NQR_line_MHz": 0.143}, "Cs2": {"Vzz_1e21_V_per_m2": -7.5, "asymmetry": 0.09, "isotope": "133Cs", "quadrupole_coupling_size_MHz": 0.622, "highest_NQR_line_MHz": 0.133}, "La": {"Vzz_1e21_V_per_m2": 2.15, "asymmetry": 0.29, "Vzz_axis": "at 62° to its shortest bond (to Te)", "isotope": "139La", "quadrupole_coupling_size_MHz": 10.7, "highest_NQR_line_MHz": 2.28}, "Ac": {"Vzz_1e21_V_per_m2": 6.08, "asymmetry": 0.0}, "Te1": {"Vzz_1e21_V_per_m2": -0.35, "asymmetry": 0.0}, "Te2": {"Vzz_1e21_V_per_m2": -1.74, "asymmetry": 0.01}}}, "structure": {"cell": {"a": 9.529, "c": 26.588}, "sites": [["Cs", "3a", 0, 0, 0], ["Cs", "9e", 0.5, 0, 0], ["La", "9d", 0.5, 0, 0.5], ["Ac", "3b", 0, 0, 0.5], ["Te", "6c", 0, 0, 0.2325], ["Te", "18h", 0.1633, 0.8367, 0.0997]], "relaxed_in": "r²SCAN+rVV10", "starting_structure": "a calculated one from the Alexandria database"}, "ground_state": {"method": "r²SCAN+rVV10", "program": "dft", "energy_above_hull_meV_per_atom": 2, "magnetic_order": "none"}, "run_times": {"this_property": ["r²SCAN+rVV10 single point with electric field gradients (16 atoms, 4×4×4 k-mesh): 97 s on 4 vCPUs (Intel Xeon)."]}}